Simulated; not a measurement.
{"formula": "Co2Ir3", "space_group": "R-3m", "property": "surface energy and work function", "of": {"face": "(0 0 0 1)", "termination": "Ir, with Co at 2.06 Å, Ir at 4.16 Å and Co at 6.25 Å beneath it as cut"}, "method": {"name": "r²SCAN on a slab", "program": "dft", "known_error": "In our r²SCAN tests on four faces of Fe and Ni, work functions were 0.25 to 1.0 eV too low, and Fe's mean surface energy matched measurement; other magnets' are untested."}, "notes": ["The slab was started in the crystal's magnetic order, and no other was tried at the face.", "The surface stress is rough: in our test on one face of a metal, it went from 0.8 to 1.9 N/m with the mesh and the thickness.", "The moments are sizes, for each element's outermost atoms, however deep those lie. Each is within a sphere whose radius is about 0.4 of its atom's shortest bond, so a change in that bond at the face changes the value by that alone.", "The cut breaks 48.7 Ir–Ir (2.77 Å) bonds per nm², for the two new faces together.", "The slab is bare and stoichiometric. A learned potential (PET-OMat) chose its cut and starting positions, from which r²SCAN relaxed it. A reconstruction may have been missed, and no other thickness was tried.", "The values leave out spin–orbit coupling.", "The remaining notes are on the crystal's structure and ground state.", "r²SCAN puts the magnetic metals Cr, Fe and Co too low in energy beside many of their compounds, so one that has been made can seem unstable, most of all where that element is among its competing phases.", "r²SCAN can give a metal moments that are too large, or that the real one lacks, and can choose the wrong order."], "values": {"surface_energy_J_per_m2": 1.74, "work_function_eV": 5.4, "tensile_surface_stress_averaged_over_directions_N_per_m": 4.3, "outer_atoms_move_out_from_slab_middle_A": {"Ir": -0.02}, "moment_within_spheres_of_topmost_atoms_μB": {"Co": 2.14}, "their_moment_within_spheres_in_the_crystal_μB": {"Co": 2.01}}, "structure": {"cell": {"a": 2.668, "c": 31.848}, "sites": [["Co", "6c", 0, 0, 0.3991], ["Ir", "3a", 0, 0, 0], ["Ir", "6c", 0, 0, 0.2027]], "relaxed_in": "r²SCAN", "starting_structure": "a calculated one from the Alexandria database", "slab": {"atoms": 5, "thickness_A": 10.6, "surface_cell": {"a": 2.67, "b": 2.67, "gamma": 120.0}}}, "ground_state": {"method": "r²SCAN", "program": "dft", "energy_above_hull_meV_per_atom": 39, "magnetic_order": "antiferromagnetic"}, "run_times": {"this_property": ["The learned potential PET-OMat, first guess at the structure, which DFT may not use (5 atoms): 8 s on 4 vCPUs (AMD EPYC).", "The learned potential PET-OMat, screening and relaxations of candidate slabs, 3 runs (at most 96 atoms): from 31 s (1 face) to 77 s (14 faces) on 16 vCPUs (AMD EPYC), summing to 2.4 min.", "r²SCAN relaxation in a fixed cell (5 atoms, 196 k-points, spin-polarised, cell with vacuum, 4 steps): 19 s on 4 vCPUs (Intel Xeon 6975P-C).", "r²SCAN single point, 2 runs (5 atoms, spin-polarised): 15 s (441 k-points, cell with vacuum) and 2.2 min (3,087 k-points) on 4 vCPUs.", "r²SCAN relaxation in a fixed cell, 3 runs (spin-polarised, cell with vacuum): from 7.7 min (50 atoms, 28 k-points, 5 steps) to 21 min (50 atoms, 28 k-points, 6 steps) on 16 vCPUs (Intel Xeon), summing to 39 min.", "r²SCAN relaxation in a fixed cell (25 atoms, 56 k-points, spin-polarised, cell with vacuum, 4 steps): 7 s on one H100 GPU.", "r²SCAN single point, 7 runs (spin-polarised): from 2.4 min (10 atoms, 1,827 k-points) to 13 min (25 atoms, 126 k-points, cell with vacuum) on 16 vCPUs (Intel Xeon), summing to 42 min.", "r²SCAN single point (5 atoms, 3,654 k-points, spin-polarised): 7 s on one H100 GPU.", "Together these used 22 vCPU-hours and 14 s of an H100.", "These runs were for 5 cuts of its faces together."]}}